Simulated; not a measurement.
{"formula": "Cu2Au8Ge", "space_group": "Immm", "property": "optical response and colour of a metal", "method": {"name": "r²SCAN", "program": "dft", "known_error": "In our tests on 21 metals, its reflectance near 633 nm missed the measured one by 4 percentage points in the median, but by 19 to 28 in copper, TiN and AuAl₂, and in an earlier test by 38 in VN."}, "notes": ["The spectrum is that of independent particles, without local fields or spin–orbit coupling. The free electrons' damping isn't calculated, but taken as 0.1 eV. The transitions between bands are smeared by 0.1 eV, and their lifetimes, which would smooth peaks and dips, are left out.", "A reflectance is a flat surface's at normal incidence, and the colour is that of its mirror reflection in daylight. They and ε are means over polarisations. The film is free-standing and has that mean ε, and the sunlight is AM1.5G. The sphere is far smaller than the wavelength, and a value for a range is a mean over photon energy.", "r²SCAN puts the filled d bands of Au too high, so any transitions from them begin too low, in a true metal by some tenths of an eV.", "The lowest plasmon is taken as the first energy at which ε₁ rises through zero with an ε₂ under 2, or under 5 if that zero is sharp."], "values": {"unscreened_plasma_energy_of_free_electrons_eV": 5.8, "least_unscreened_plasma_energy_over_polarisations_eV": 5.02, "polarisation_of_plasmon_and_onset": "along a", "lowest_plasmon_eV": null, "interband_onset_eV": null, "reflectance_percent": {"450 nm": 54, "550 nm": 67, "633 nm": 71, "650 nm": 72}, "permittivity_at_633_nm": {"ε1": -14, "ε2": 15}, "interband_ε2": {"0.5 eV": 79, "0.75 eV": 54, "1 eV": 46, "1.25 eV": 37, "1.5 eV": 24, "2 eV": 14, "3 eV": 9.8, "5 eV": 5.6}, "plasmonic_quality_−ε1/ε2_at_633_nm": 0.93, "colour_CIELAB": {"L*": 85, "a*": 0, "b*": 11, "C*": 11}, "sunlight_absorbed_by_an_opaque_piece_percent": 28, "daylight_through_a_10_nm_film_percent": 30, "width_of_hyperbolic_range_eV": 0.0, "absorption_of_a_small_sphere_in_water_um2_per_um3": {"400 to 700 nm": 21, "700 to 1350 nm": 3.1}, "mean_interband_ε2_from_800_to_2500_nm": 46}, "structure": {"cell": {"a": 4.164, "b": 7.497, "c": 11.888}, "sites": [["Cu", "4i", 0, 0, 0.1929], ["Au", "4g", 0, 0.1823, 0], ["Au", "4j", 0.5, 0, 0.3562], ["Au", "8l", 0, 0.2801, 0.339], ["Ge", "2c", 0.5, 0.5, 0]], "relaxed_in": "r²SCAN", "starting_structure": "a calculated one from the Alexandria database"}, "ground_state": {"method": "r²SCAN", "program": "dft", "energy_above_hull_meV_per_atom": 83, "magnetic_order": "none"}, "notes_on_the_results": {"notes": ["The free electrons' plasma energy is 5.80 eV (6.5 along a, 5.0 along b and 5.7 along c). The plasmon is given for light polarised along a, where the crystal conducts best. That polarisation's ε₁ first rises through zero at 6.27 eV, but with an ε₂ of 4.7 that is too damped to count as a plasmon. With such a loss a zero counts only if its width is under a fifth of its energy, and this one's width is more than that energy. That polarisation has no plasmon up to 23 eV.", "For light polarised along a, the ε₂ of the transitions between bands is already over 1 at 0.3 eV, the lowest energy that is looked at, so no onset is given.", "The absorption of a small sphere of it in water has no strong, clear peak between 0.5 and 5 eV, but rises to 82 μm² per μm³ by 5 eV. The sphere's plasmon needs ε₁ near −3.5 and a small ε₂.", "From 6.28 eV to 6.58 eV, ε₁ is negative for one polarisation and positive for another. But to count as hyperbolic it has to be larger in size than ε₂ in both, and no such range is 0.05 eV wide. Within that stretch it comes nearest at 6.44 eV, where ε is 0.17 + 4.8i along a, −0.42 + 4.3i along b and −0.02 + 4.8i along c."]}, "run_times": {"this_property": ["r²SCAN single point with independent-particle optics (11 atoms, 324 k-points, 162-point k-mesh for the optics, 161 bands, k·p interpolation between the k-points): 2.7 min on 4 vCPUs (Intel Xeon)."]}}